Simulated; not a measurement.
{"material": "amorphous Ti₀.₈Y₀.₂O₁.₉ on Si", "family": "amorphous insulators on silicon, germanium and other cubic channels", "design": {"channel": "Si", "host": "Ti", "guest": "Y", "share": 0.2, "nitrogen": 0}, "what": "one periodic stack of amorphous Ti₀.₈Y₀.₂O₁.₉ and Si(001), with two interfaces", "formula": "Ti32Y8O92Si88", "method": "A stack is periodic, with two abrupt interfaces on Si(001), and has no native oxide, interlayer, hydrogen or fixed charge. The insulator has just enough extra anions to take the electrons of the faces' cut bonds. The insulator was melted and quenched between the faces by the learned potential PET-MAD, with every mass set to 25 u, under restraints that keep the channel whole, its back bonds free of anions, the anions apart and the film unpolarised. Then r²SCAN relaxed it for up to about eight steps at one k-point, with the channel's inner planes held, and lined up the two sides by the potentials at their atoms. The insulator's edges are medians over 6 cells of the glass alone, which PET-MAD quenched and r²SCAN relaxed. They are from PBE0 with 1/ε∞ of exact exchange, in one snapshot of PET-MAD's zero-point and 300 K vibrations. The channel's edges are HSE06's at r²SCAN's lattice, with the valence edge raised as spin–orbit coupling raises r²SCAN's. The code is our DFT code, but for the channel's lattice and spin–orbit shift and the glass's ε∞, which are VASP's.", "check_against_measurements": {"summary": "This method failed its check, against internal photoemission from one group on 12 channels and photoemission from seven groups on silicon. Between channels, a change in the insulator's conduction edge over the channel's valence edge was 0.68 eV off (root mean square), where 0.5 was allowed and predicting no change gives 0.70. A change of insulator was 0.69 eV off for electrons, against 0.64, and 0.87 for holes, against 0.92. Without silica, both were about twice as far off as predicting no change. Against internal photoemission, the conduction edges of insulators other than silica lay 0.5 eV too low on silicon, on average, and 0.5 eV too high on germanium. Barriers for holes were 0.7 eV too high on average, and Al₂O₃'s and HfO₂'s on silicon 0.9 to 2.3 eV too high. Nine of the alloy channels weren't compared, SiGe among them. The channel's gap, which the barrier for electrons subtracts, is unchecked, as are the density, the permittivity and the bonds.", "properties": {}}, "caveats": ["The potential feels no long-range field, and it sets where the ions near the interface end up, and so the interface's dipole. Melting eight pairs again in r²SCAN moved their mean barriers by up to 0.7 eV, and the standard errors leave that out.", "A stack has a gap if r²SCAN gives it over 0.3 eV at its one k-point. The others are averaged in, and the mean is unsound if they are the majority.", "By our own rule, a cell is partly crystallised if its cations' strongest Bragg peak is over half a perfect crystal's. Glassy ones have 0.15 to 0.4 of it, and some lie between.", "The hybrid's gaps of these glasses can miss those of real films by about 2 eV either way. Silica's is 9.9 eV against a measured 8.9 (Afanas'ev and Stesmans, 2000)."], "against_photoemission": "This very pair wasn't compared. In the check's TiO₂ on Si, the barrier for holes is 1.13 eV above one group's measured value. This design may miss by another amount.", "this_stack": {"electron_barrier_ev": null, "hole_barrier_ev": null, "r2scan_gap_at_one_k_point_ev": 0.149}, "mean_of_all_stacks": {"electron_barrier_ev": null, "hole_barrier_ev": null, "percent_with_a_gap": 40.0}, "partly_crystallised": false, "strongest_bragg_peak_of_the_cations": 0.253, "mean_atom_of_the_channel_faces": {"bonds_to_insulator_anions": 2.0, "bonds_to_insulator_cations": 0.0, "bonds_along_the_face": 0.0, "share_with_under_four_bonds": 0.0}, "largest_force_left_ev_angstrom": 0.086, "quench_ps": 14.4, "structure_from_learned_potential": {"lattice_angstrom": [[10.88, 0.0, 0.0], [0.0, 10.88, 0.0], [0.0, 0.0, 31.195]], "sites_fractional": [["Si", 0.0035, 0.0223, 0.4419], ["Si", 0.2098, 0.2355, 0.4413], ["Si", 0.0253, 0.5159, 0.4375], ["Si", 0.2184, 0.7403, 0.4375], ["Si", 0.52, 0.0176, 0.4362], ["Si", 0.7283, 0.2244, 0.4403], ["Si", 0.5207, 0.5308, 0.4345], ["Si", 0.7277, 0.7342, 0.4346], ["Si", 0.1233, 0.3752, 0.3916], ["Si", 0.3675, 0.1295, 0.3985], ["Si", 0.1125, 0.8814, 0.3953], ["Si", 0.3705, 0.6346, 0.3938], ["Si", 0.625, 0.3745, 0.3962], ["Si", 0.8695, 0.1256, 0.3935], ["Si", 0.6233, 0.8768, 0.3909], ["Si", 0.8729, 0.6195, 0.3951], ["Si", 0.9963, 0.2494, 0.3492], ["Si", 0.2479, 0.0011, 0.3517], ["Si", 0.9958, 0.7492, 0.3506], ["Si", 0.2525, 0.501, 0.3495], ["Si", 0.4957, 0.2509, 0.3518], ["Si", 0.7514, 0.9996, 0.3485], ["Si", 0.4971, 0.752, 0.3485], ["Si", 0.7497, 0.4959, 0.3503], ["Si", 0.125, 0.125, 0.3052], ["Si", 0.375, 0.375, 0.3052], ["Si", 0.125, 0.625, 0.3052], ["Si", 0.375, 0.875, 0.3052], ["Si", 0.625, 0.125, 0.3052], ["Si", 0.875, 0.375, 0.3052], ["Si", 0.625, 0.625, 0.3052], ["Si", 0.875, 0.875, 0.3052], ["Si", 0.0, 0.0, 0.2616], ["Si", 0.25, 0.25, 0.2616], ["Si", 0.0, 0.5, 0.2616], ["Si", 0.25, 0.75, 0.2616], ["Si", 0.5, 0.0, 0.2616], ["Si", 0.75, 0.25, 0.2616], ["Si", 0.5, 0.5, 0.2616], ["Si", 0.75, 0.75, 0.2616], ["Si", 0.125, 0.375, 0.218], ["Si", 0.375, 0.125, 0.218], ["Si", 0.125, 0.875, 0.218], ["Si", 0.375, 0.625, 0.218], ["Si", 0.625, 0.375, 0.218], ["Si", 0.875, 0.125, 0.218], ["Si", 0.625, 0.875, 0.218], ["Si", 0.875, 0.625, 0.218], ["Si", 0.0, 0.25, 0.1744], ["Si", 0.25, 0.0, 0.1744], ["Si", 0.0, 0.75, 0.1744], ["Si", 0.25, 0.5, 0.1744], ["Si", 0.5, 0.25, 0.1744], ["Si", 0.75, 0.0, 0.1744], ["Si", 0.5, 0.75, 0.1744], ["Si", 0.75, 0.5, 0.1744], ["Si", 0.125, 0.125, 0.1308], ["Si", 0.375, 0.375, 0.1308], ["Si", 0.125, 0.625, 0.1308], ["Si", 0.375, 0.875, 0.1308], ["Si", 0.625, 0.125, 0.1308], ["Si", 0.875, 0.375, 0.1308], ["Si", 0.625, 0.625, 0.1308], ["Si", 0.875, 0.875, 0.1308], ["Si", 0.0084, 0.9945, 0.0871], ["Si", 0.2562, 0.2417, 0.0858], ["Si", 0.0036, 0.4988, 0.086], ["Si", 0.2517, 0.746, 0.0858], ["Si", 0.503, 0.0024, 0.0866], ["Si", 0.7488, 0.2478, 0.0875], ["Si", 0.5019, 0.5002, 0.0875], ["Si", 0.7565, 0.7417, 0.0875], ["Si", 0.1301, 0.3682, 0.0443], ["Si", 0.3878, 0.1263, 0.0381], ["Si", 0.1332, 0.8731, 0.04], ["Si", 0.3781, 0.6196, 0.0425], ["Si", 0.6264, 0.3768, 0.044], ["Si", 0.8781, 0.1185, 0.0472], ["Si", 0.6311, 0.8698, 0.0477], ["Si", 0.8798, 0.6216, 0.0399], ["Si", 0.9792, 0.2611, 0.0045], ["Si", 0.2877, 0.971, 0.997], ["Si", 0.9872, 0.7674, 0.9964], ["Si", 0.2693, 0.474, 0.9997], ["Si", 0.4926, 0.2824, 0.9941], ["Si", 0.7786, 0.9699, 0.0057], ["Si", 0.4968, 0.7626, 0.0029], ["Si", 0.7705, 0.4725, 0.9982], ["O", 0.2335, 0.3541, 0.6671], ["Ti", 0.5035, 0.6384, 0.7622], ["O", 0.2137, 0.704, 0.6017], ["O", 0.5156, 0.7522, 0.8124], ["O", 0.5655, 0.7941, 0.737], ["O", 0.5529, 0.0416, 0.6052], ["O", 0.4535, 0.6243, 0.7051], ["Y", 0.9059, 0.2463, 0.7456], ["O", 0.1176, 0.6321, 0.4466], ["O", 0.5155, 0.0034, 0.9143], ["O", 0.7254, 0.6612, 0.691], ["O", 0.1932, 0.5242, 0.9597], ["O", 0.569, 0.2644, 0.9508], ["O", 0.2221, 0.5836, 0.6774], ["O", 0.0407, 0.1413, 0.8577], ["O", 0.64, 0.5358, 0.7655], ["Y", 0.6994, 0.3272, 0.9031], ["Ti", 0.3821, 0.8602, 0.5174], ["O", 0.3495, 0.9099, 0.7702], ["Ti", 0.5843, 0.5064, 0.6133], ["O", 0.4454, 0.7071, 0.5321], ["Ti", 0.0926, 0.4676, 0.6902], ["Ti", 0.401, 0.5498, 0.5279], ["O", 0.899, 0.0777, 0.7853], ["O", 0.1654, 0.7963, 0.7166], ["O", 0.0392, 0.4878, 0.8335], ["O", 0.7947, 0.2523, 0.485], ["Ti", 0.0081, 0.2463, 0.9037], ["O", 0.8054, 0.4003, 0.7077], ["Ti", 0.8035, 0.559, 0.7258], ["O", 0.3997, 0.8359, 0.6602], ["O", 0.9713, 0.5855, 0.7071], ["O", 0.7566, 0.4769, 0.6082], ["O", 0.7834, 0.1776, 0.5936], ["Ti", 0.6815, 0.0096, 0.9086], ["Ti", 0.3698, 0.4736, 0.6841], ["O", 0.2272, 0.602, 0.8589], ["O", 0.1578, 0.0541, 0.7119], ["Ti", 0.2408, 0.7639, 0.6576], ["O", 0.629, 0.268, 0.7582], ["O", 0.7648, 0.1402, 0.8898], ["O", 0.2275, 0.5556, 0.5236], ["Ti", 0.7064, 0.0333, 0.6147], ["O", 0.7504, 0.8454, 0.9017], ["O", 0.2211, 0.3059, 0.4877], ["O", 0.5547, 0.6628, 0.627], ["Ti", 0.3573, 0.9857, 0.9005], ["O", 0.3969, 0.1761, 0.7843], ["O", 0.8979, 0.649, 0.8776], ["Ti", 0.0287, 0.721, 0.7472], ["O", 0.6239, 0.6327, 0.4494], ["O", 0.4169, 0.1478, 0.6865], ["O", 0.1746, 0.91, 0.6444], ["O", 0.1529, 0.3184, 0.8893], ["Ti", 0.2026, 0.2071, 0.8415], ["O", 0.0306, 0.2831, 0.5594], ["Ti", 0.1415, 0.3084, 0.6138], ["O", 0.473, 0.9492, 0.4794], ["O", 0.337, 0.9464, 0.5616], ["Ti", 0.8426, 0.8157, 0.6675], ["O", 0.9566, 0.1772, 0.6795], ["Y", 0.0836, 0.5346, 0.9044], ["Y", 0.3532, 0.0218, 0.6263], ["Ti", 0.883, 0.5326, 0.8288], ["O", 0.5752, 0.7164, 0.9632], ["O", 0.6208, 0.1215, 0.4501], ["O", 0.8749, 0.3641, 0.9915], ["Ti", 0.2062, 0.5116, 0.8073], ["O", 0.3896, 0.862, 0.9899], ["O", 0.1396, 0.5941, 0.7647], ["Ti", 0.3834, 0.6865, 0.8516], ["O", 0.2373, 0.3762, 0.5765], ["O", 0.0184, 0.726, 0.9463], ["O", 0.012, 0.4467, 0.4836], ["O", 0.2548, 0.008, 0.9478], ["Ti", 0.5681, 0.166, 0.7089], ["O", 0.5607, 0.0034, 0.8273], ["Ti", 0.9154, 0.8021, 0.9021], ["O", 0.1607, 0.1386, 0.6238], ["Y", 0.8837, 0.1503, 0.5336], ["O", 0.0206, 0.7923, 0.5387], ["O", 0.9169, 0.9565, 0.6464], ["O", 0.4946, 0.4707, 0.567], ["O", 0.7886, 0.8027, 0.4751], ["O", 0.2267, 0.3392, 0.8048], ["O", 0.6806, 0.8778, 0.6556], ["Ti", 0.194, 0.935, 0.7533], ["O", 0.0766, 0.3491, 0.7324], ["Ti", 0.513, 0.9035, 0.7814], ["O", 0.7157, 0.031, 0.9645], ["O", 0.3784, 0.4027, 0.7328], ["Ti", 0.5569, 0.7607, 0.6746], ["O", 0.4783, 0.6086, 0.8858], ["O", 0.5931, 0.2882, 0.8396], ["O", 0.9107, 0.7027, 0.6313], ["Ti", 0.1247, 0.3939, 0.5257], ["O", 0.3763, 0.3757, 0.9854], ["O", 0.9114, 0.817, 0.7202], ["Y", 0.6593, 0.6497, 0.9068], ["O", 0.5786, 0.0411, 0.7482], ["O", 0.1108, 0.1257, 0.4519], ["O", 0.9119, 0.3776, 0.8993], ["Ti", 0.0561, 0.0496, 0.6615], ["Ti", 0.1298, 0.6735, 0.5537], ["O", 0.8341, 0.3797, 0.7963], ["O", 0.7233, 0.5004, 0.9495], ["Ti", 0.01, 0.0104, 0.8172], ["Ti", 0.8612, 0.8415, 0.5265], ["O", 0.2521, 0.7986, 0.4846], ["O", 0.0133, 0.4064, 0.6415], ["O", 0.8815, 0.6294, 0.7809], ["O", 0.5119, 0.4178, 0.655], ["O", 0.3384, 0.8388, 0.8743], ["Y", 0.2607, 0.238, 0.7348], ["O", 0.795, 0.6982, 0.5531], ["O", 0.9433, 0.9943, 0.4892], ["O", 0.1602, 0.0821, 0.7942], ["O", 0.6908, 0.1521, 0.6706], ["O", 0.0694, 0.8604, 0.7865], ["Ti", 0.545, 0.1569, 0.8015], ["Ti", 0.6685, 0.3957, 0.8009], ["O", 0.4527, 0.4837, 0.478], ["O", 0.7939, 0.9624, 0.5607], ["O", 0.3745, 0.5802, 0.7968], ["O", 0.7132, 0.4962, 0.8519], ["O", 0.3189, 0.1206, 0.8678], ["O", 0.0218, 0.1971, 0.9596], ["Y", 0.8252, 0.3053, 0.6439], ["Ti", 0.8707, 0.5993, 0.589], ["O", 0.9796, 0.9049, 0.8662], ["O", 0.0199, 0.5491, 0.5652], ["O", 0.8816, 0.8733, 0.984]]}, "structure_after_r2scan": {"lattice_angstrom": [[10.88, 0.0, 0.0], [0.0, 10.88, 0.0], [0.0, 0.0, 31.195]], "sites_fractional": [["Si", 0.0047, 0.0238, 0.4396], ["Si", 0.2095, 0.2367, 0.4396], ["Si", 0.0224, 0.5147, 0.4352], ["Si", 0.2162, 0.7366, 0.4386], ["Si", 0.5184, 0.0183, 0.434], ["Si", 0.726, 0.2227, 0.4382], ["Si", 0.5227, 0.5299, 0.432], ["Si", 0.7263, 0.734, 0.4325], ["Si", 0.1232, 0.3755, 0.3905], ["Si", 0.3667, 0.1312, 0.3977], ["Si", 0.1157, 0.8809, 0.3958], ["Si", 0.3695, 0.6343, 0.3942], ["Si", 0.6253, 0.3736, 0.3948], ["Si", 0.8684, 0.125, 0.3926], ["Si", 0.6223, 0.8775, 0.39], ["Si", 0.8715, 0.6199, 0.3941], ["Si", 0.9959, 0.2488, 0.3486], ["Si", 0.2484, 0.0013, 0.3512], ["Si", 0.9974, 0.7494, 0.3504], ["Si", 0.2526, 0.5015, 0.3491], ["Si", 0.4958, 0.2505, 0.3509], ["Si", 0.751, 0.999, 0.3477], ["Si", 0.4961, 0.7514, 0.3482], ["Si", 0.7496, 0.4959, 0.3493], ["Si", 0.125, 0.125, 0.3052], ["Si", 0.375, 0.375, 0.3052], ["Si", 0.125, 0.625, 0.3052], ["Si", 0.375, 0.875, 0.3052], ["Si", 0.625, 0.125, 0.3052], ["Si", 0.875, 0.375, 0.3052], ["Si", 0.625, 0.625, 0.3052], ["Si", 0.875, 0.875, 0.3052], ["Si", 0.0, 0.0, 0.2616], ["Si", 0.25, 0.25, 0.2616], ["Si", 0.0, 0.5, 0.2616], ["Si", 0.25, 0.75, 0.2616], ["Si", 0.5, 0.0, 0.2616], ["Si", 0.75, 0.25, 0.2616], ["Si", 0.5, 0.5, 0.2616], ["Si", 0.75, 0.75, 0.2616], ["Si", 0.125, 0.375, 0.218], ["Si", 0.375, 0.125, 0.218], ["Si", 0.125, 0.875, 0.218], ["Si", 0.375, 0.625, 0.218], ["Si", 0.625, 0.375, 0.218], ["Si", 0.875, 0.125, 0.218], ["Si", 0.625, 0.875, 0.218], ["Si", 0.875, 0.625, 0.218], ["Si", 0.0, 0.25, 0.1744], ["Si", 0.25, 0.0, 0.1744], ["Si", 0.0, 0.75, 0.1744], ["Si", 0.25, 0.5, 0.1744], ["Si", 0.5, 0.25, 0.1744], ["Si", 0.75, 0.0, 0.1744], ["Si", 0.5, 0.75, 0.1744], ["Si", 0.75, 0.5, 0.1744], ["Si", 0.125, 0.125, 0.1308], ["Si", 0.375, 0.375, 0.1308], ["Si", 0.125, 0.625, 0.1308], ["Si", 0.375, 0.875, 0.1308], ["Si", 0.625, 0.125, 0.1308], ["Si", 0.875, 0.375, 0.1308], ["Si", 0.625, 0.625, 0.1308], ["Si", 0.875, 0.875, 0.1308], ["Si", 0.008, 0.9958, 0.0866], ["Si", 0.2548, 0.2429, 0.0853], ["Si", 0.0026, 0.4991, 0.0853], ["Si", 0.2505, 0.7477, 0.0851], ["Si", 0.5007, 0.004, 0.0869], ["Si", 0.7468, 0.251, 0.0877], ["Si", 0.5001, 0.5017, 0.0872], ["Si", 0.7564, 0.742, 0.088], ["Si", 0.1281, 0.3684, 0.043], ["Si", 0.3875, 0.1284, 0.0372], ["Si", 0.1331, 0.8762, 0.038], ["Si", 0.3762, 0.6206, 0.0416], ["Si", 0.6246, 0.379, 0.0433], ["Si", 0.8764, 0.123, 0.0477], ["Si", 0.6278, 0.8688, 0.0495], ["Si", 0.8786, 0.6245, 0.0389], ["Si", 0.974, 0.2643, 0.0034], ["Si", 0.2912, 0.9733, 0.9958], ["Si", 0.9818, 0.7744, 0.9959], ["Si", 0.2681, 0.4747, 0.9991], ["Si", 0.4914, 0.2847, 0.9937], ["Si", 0.7733, 0.9728, 0.0094], ["Si", 0.4966, 0.7645, 0.0033], ["Si", 0.7673, 0.4768, 0.998], ["O", 0.2333, 0.3563, 0.6648], ["Ti", 0.4961, 0.6368, 0.7579], ["O", 0.2195, 0.7088, 0.5959], ["O", 0.5035, 0.7552, 0.8061], ["O", 0.5645, 0.7919, 0.732], ["O", 0.5539, 0.0484, 0.6009], ["O", 0.4511, 0.6258, 0.7005], ["Y", 0.903, 0.2537, 0.7408], ["O", 0.1114, 0.6323, 0.4471], ["O", 0.5246, 0.0219, 0.9062], ["O", 0.7253, 0.6621, 0.6862], ["O", 0.1917, 0.5258, 0.9587], ["O", 0.5664, 0.2656, 0.9493], ["O", 0.2226, 0.5867, 0.6737], ["O", 0.0277, 0.1502, 0.8533], ["O", 0.6339, 0.5363, 0.7616], ["Y", 0.6907, 0.3397, 0.9027], ["Ti", 0.3845, 0.8545, 0.5155], ["O", 0.3476, 0.9224, 0.7628], ["Ti", 0.5901, 0.5089, 0.6095], ["O", 0.4521, 0.7016, 0.5278], ["Ti", 0.0927, 0.4723, 0.6861], ["Ti", 0.4072, 0.5444, 0.5245], ["O", 0.8926, 0.0859, 0.7809], ["O", 0.1615, 0.8018, 0.712], ["O", 0.0325, 0.5001, 0.833], ["O", 0.7939, 0.2545, 0.4827], ["Ti", 0.9672, 0.2358, 0.9025], ["O", 0.8053, 0.4057, 0.702], ["Ti", 0.8034, 0.5633, 0.722], ["O", 0.401, 0.8379, 0.6559], ["O", 0.9724, 0.5896, 0.7047], ["O", 0.7628, 0.4823, 0.6034], ["O", 0.7838, 0.1822, 0.5887], ["Ti", 0.6882, 0.0246, 0.9134], ["Ti", 0.3709, 0.4726, 0.6798], ["O", 0.2284, 0.6002, 0.8592], ["O", 0.1611, 0.0598, 0.7063], ["Ti", 0.2417, 0.7668, 0.6523], ["O", 0.6415, 0.2685, 0.7541], ["O", 0.7935, 0.1575, 0.8981], ["O", 0.2345, 0.5506, 0.5198], ["Ti", 0.7073, 0.0387, 0.6101], ["O", 0.7526, 0.8643, 0.9031], ["O", 0.2236, 0.3073, 0.4864], ["O", 0.5547, 0.6651, 0.6221], ["Ti", 0.3607, 0.9944, 0.8972], ["O", 0.4077, 0.1874, 0.7789], ["O", 0.8814, 0.6619, 0.8749], ["Ti", 0.0292, 0.7292, 0.743], ["O", 0.624, 0.6321, 0.4483], ["O", 0.4199, 0.1546, 0.6824], ["O", 0.176, 0.9123, 0.6397], ["O", 0.1342, 0.3188, 0.8898], ["Ti", 0.186, 0.2234, 0.8454], ["O", 0.031, 0.2892, 0.5583], ["Ti", 0.1418, 0.3106, 0.6101], ["O", 0.4648, 0.9446, 0.4757], ["O", 0.3424, 0.9402, 0.5599], ["Ti", 0.8446, 0.8209, 0.6621], ["O", 0.962, 0.1843, 0.6742], ["Y", 0.0791, 0.524, 0.905], ["Y", 0.356, 0.0257, 0.6228], ["Ti", 0.877, 0.5464, 0.8256], ["O", 0.576, 0.7237, 0.9625], ["O", 0.6198, 0.1194, 0.4501], ["O", 0.8718, 0.3688, 0.9893], ["Ti", 0.2009, 0.5176, 0.8071], ["O", 0.3932, 0.8649, 0.9878], ["O", 0.1342, 0.6078, 0.7658], ["Ti", 0.3816, 0.6907, 0.8489], ["O", 0.2409, 0.379, 0.575], ["O", 0.01, 0.7358, 0.9446], ["O", 0.0106, 0.4432, 0.4815], ["O", 0.2649, 0.0121, 0.9454], ["Ti", 0.5713, 0.1716, 0.7041], ["O", 0.5597, 0.0025, 0.8198], ["Ti", 0.9157, 0.8116, 0.8992], ["O", 0.165, 0.1398, 0.6188], ["Y", 0.8872, 0.1551, 0.5297], ["O", 0.0218, 0.7991, 0.5371], ["O", 0.919, 0.9625, 0.6412], ["O", 0.5018, 0.4663, 0.5641], ["O", 0.786, 0.8041, 0.4733], ["O", 0.2192, 0.344, 0.8042], ["O", 0.6808, 0.8795, 0.6505], ["Ti", 0.19, 0.9439, 0.7488], ["O", 0.0764, 0.3557, 0.7293], ["Ti", 0.5106, 0.9058, 0.7746], ["O", 0.699, 0.0352, 0.9693], ["O", 0.3803, 0.4058, 0.7293], ["Ti", 0.5585, 0.7624, 0.6699], ["O", 0.4853, 0.618, 0.8814], ["O", 0.6061, 0.2832, 0.8361], ["O", 0.9171, 0.7052, 0.6282], ["Ti", 0.1268, 0.4002, 0.5226], ["O", 0.3756, 0.3779, 0.9834], ["O", 0.9064, 0.821, 0.7151], ["Y", 0.6615, 0.6621, 0.9076], ["O", 0.5806, 0.0425, 0.7414], ["O", 0.1083, 0.1294, 0.4517], ["O", 0.9015, 0.384, 0.8985], ["Ti", 0.0588, 0.0544, 0.6563], ["Ti", 0.14, 0.6851, 0.5461], ["O", 0.8362, 0.3931, 0.7909], ["O", 0.7178, 0.5057, 0.9486], ["Ti", 0.0067, 0.0191, 0.8121], ["Ti", 0.8626, 0.8477, 0.5231], ["O", 0.2429, 0.7865, 0.4888], ["O", 0.0153, 0.4156, 0.6374], ["O", 0.8739, 0.6393, 0.7774], ["O", 0.516, 0.4218, 0.6515], ["O", 0.343, 0.8458, 0.871], ["Y", 0.2591, 0.2428, 0.7336], ["O", 0.7993, 0.7018, 0.5504], ["O", 0.9429, 0.9936, 0.487], ["O", 0.1522, 0.0881, 0.7883], ["O", 0.6944, 0.1567, 0.6658], ["O", 0.0622, 0.8686, 0.7813], ["Ti", 0.5536, 0.1577, 0.7956], ["Ti", 0.6712, 0.3994, 0.7981], ["O", 0.4577, 0.476, 0.4754], ["O", 0.7928, 0.9651, 0.5579], ["O", 0.3678, 0.5812, 0.7942], ["O", 0.7107, 0.5006, 0.8482], ["O", 0.3053, 0.1217, 0.8644], ["O", 0.0095, 0.199, 0.9573], ["Y", 0.8292, 0.3104, 0.6382], ["Ti", 0.8802, 0.6041, 0.5845], ["O", 0.9813, 0.9109, 0.8621], ["O", 0.0292, 0.5584, 0.5591], ["O", 0.8757, 0.8814, 0.9856]]}, "definitions": "The barrier for holes is the channel's valence edge less the insulator's, and that for electrons is the insulator's conduction edge less the channel's. By our own rule, the glass's valence edge passes over one filled level for every 20 anions, which in oxides usually puts it 0.2 to 0.7 eV under the highest, and with nitrogen can put it further. Its conduction edge passes over up to as many empty levels that are spread over fewer than ten atoms.", "notes_on_the_results": {"why_null": "Most of this design's stacks have no gap, so charge can cross their interfaces and pin the line-up. The mean barriers are left null, as are those of each stack with no gap."}, "run_times": ["r²SCAN and HSE06 on the channel's crystal in our DFT code (8 atoms): 26 s on 16 vCPUs (Intel Xeon).", "melt, quench and vibrations of the glass with PET-MAD, 6 runs (116 atoms): 1,840 to 1,941 s each on 4 vCPUs (AMD EPYC).", "r²SCAN relaxation of the glass in our DFT code, 6 runs (116 atoms): 172 to 366 s each on 16 vCPUs (AMD EPYC).", "levels of the glass in our DFT code, once with HSE06 and twice with dielectric-dependent PBE0, 6 runs (116 atoms): 298 to 775 s each on 16 vCPUs (AMD EPYC, Intel Xeon).", "melt and quench of the insulator on the channel with PET-MAD, 10 runs (220 atoms): 1,236 to 2,366 s each on 16 vCPUs (AMD EPYC).", "r²SCAN relaxation of the stack in our DFT code, 10 runs (220 atoms): 119 to 293 s each on 16 vCPUs (AMD EPYC, Intel Xeon)."]}